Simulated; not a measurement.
{"material": "amorphous Hf₇₈Al₂₂ oxide", "nominal_atomic_percent": {"Al": 7.61, "Hf": 26.99, "O": 65.4}, "how_its_cells_were_made": "The learned potential PET-MAD-S 1.6 cooled 6 melts of about 103 atoms (starting temperature 4100 to 4500 K) at 90 to 99 K/ps, with its pressure corrected to DFT's, to 45% of their starting temperature, and then to 300 K in a few ps. VASP, in r²SCAN+rVV10 without spin, then relaxed each glass's atoms and volume at 0 K. Springs kept the hot anions from pairing. So fast a quench leaves more disorder than a real glass has, and the composition may really crystallise or unmix.", "cell": "Number 4 of 6. One cell's values scatter about the glass's.", "atoms_in_the_cell": {"Al": 8, "Hf": 28, "O": 68}, "structure": {"method": "A learned potential's quench, last relaxed in r²SCAN+rVV10 by our DFT code.", "cubic_cell_side_angstrom": 10.708, "positions_angstrom": {"Al": [[7.17, 10.58, 5.52], [8.73, 6.8, 1.07], [8.77, 8.48, 5.04], [6.28, 7.63, 6.34], [5.93, 2.63, 6.83], [7.96, 3.52, 1.7], [6.14, 8.48, 2.15], [8.3, 3.13, 4.77]], "Hf": [[4.45, 5.03, 7.78], [3.24, 2.98, 4.73], [2.11, 2.1, 7.68], [3.98, 7.04, 10.38], [0.54, 0.85, 5.07], [0.94, 8.16, 5.35], [8.12, 0.56, 2.84], [3.83, 6.68, 4.42], [6.81, 8.16, 9.44], [9.55, 3.0, 7.52], [7.65, 5.82, 3.6], [5.07, 4.26, 2.35], [1.98, 5.63, 2.02], [0.6, 7.95, 9.81], [2.05, 10.55, 10.63], [9.32, 6.42, 7.75], [0.39, 4.71, 5.14], [3.2, 8.22, 7.59], [9.72, 10.21, 7.96], [7.14, 4.65, 9.82], [1.51, 4.77, 9.56], [10.57, 9.55, 2.21], [4.23, 10.69, 6.01], [3.07, 9.36, 2.89], [7.86, 0.93, 10.42], [0.51, 2.67, 2.05], [5.04, 1.06, 2.06], [4.52, 2.2, 9.63]], "O": [[0.91, 0.91, 1.19], [4.39, 2.72, 0.9], [7.17, 3.81, 3.41], [9.84, 7.31, 5.99], [2.54, 1.23, 5.72], [5.96, 1.02, 6.11], [10.07, 2.69, 5.39], [6.53, 4.56, 1.05], [1.44, 9.86, 3.92], [10.07, 0.38, 3.5], [9.03, 4.87, 4.69], [3.67, 10.52, 1.26], [5.59, 8.02, 0.49], [5.56, 5.77, 3.69], [0.6, 4.63, 3.06], [1.61, 2.25, 3.66], [2.68, 1.38, 9.57], [5.74, 9.27, 6.05], [4.97, 8.17, 8.71], [8.82, 5.25, 1.86], [4.76, 2.56, 3.46], [3.13, 10.16, 7.56], [5.87, 3.47, 8.53], [2.99, 6.2, 8.6], [2.67, 8.62, 9.76], [7.41, 7.24, 5.06], [7.59, 7.47, 2.25], [1.76, 6.22, 5.26], [6.37, 10.21, 2.05], [4.73, 8.16, 3.2], [7.78, 9.85, 9.4], [5.38, 5.74, 9.45], [5.88, 0.92, 10.16], [0.59, 3.21, 8.74], [4.18, 0.09, 3.85], [8.19, 3.04, 10.6], [4.72, 6.64, 6.4], [10.7, 6.05, 9.27], [7.84, 1.4, 4.61], [3.94, 5.62, 1.23], [10.07, 7.91, 0.83], [1.95, 3.64, 6.17], [0.08, 9.86, 6.1], [9.02, 10.58, 1.12], [10.1, 8.28, 3.76], [7.91, 6.58, 10.23], [1.59, 9.08, 1.35], [8.34, 9.69, 6.51], [1.86, 6.52, 0.19], [7.75, 9.65, 4.08], [7.27, 7.12, 7.71], [7.64, 3.13, 6.47], [0.42, 10.04, 9.53], [3.12, 8.51, 5.44], [1.42, 3.96, 0.71], [2.36, 7.32, 3.06], [4.25, 1.75, 7.56], [1.27, 7.92, 7.5], [3.24, 4.73, 3.57], [9.3, 2.56, 2.41], [8.84, 1.32, 8.61], [10.4, 4.86, 6.97], [9.61, 8.24, 8.62], [4.75, 3.81, 6.08], [3.17, 3.75, 8.75], [0.29, 1.26, 7.2], [8.52, 4.59, 8.43], [6.97, 1.85, 1.71]]}}, "density": {"method": "The volume that VASP's r²SCAN+rVV10 gave after the learned potential's quench.", "known_error": "It was 4% from the measured density (root mean square) in 45 oxide glasses and dense films.", "g_per_cm3": 8.52}, "thermal_conductivity": {"method": "Calculated by the harmonic theory of Allen and Feldman, in r²SCAN+rVV10 without spin, by our plane-wave PAW DFT code. That relaxed the cell's atoms again at its volume, to 0.003 eV/Å, and found its force constants by perturbation theory, at 500 eV and Γ. They were interpolated to 4×4×4 wavevectors, with the long-ranged forces of the Born charges. A mode's diffusivity sums its couplings to the others by the heat flux, and we gave that sum's delta function a Gaussian's standard deviation of 1.2 meV, which is four spacings of the lower half of the modes. The modes have Bose–Einstein statistics, and the structure is frozen at every temperature. Anharmonicity, the long free paths of sound waves, any electrons' heat and a film's interfaces are left out.", "known_error": "It usually reads low, and it failed its check on films. For about 55 bulk oxide glasses at room temperature, it gave a median 0.8 of the measured value, and 0.65 to 1.1 for eight in ten. About a quarter of those were measured as diffusivities, which we multiplied by our own heat capacities. For 19 oxide and nitride films the median was 0.8 too, but that range was 0.5 to 1.6, and it predicted the changes between one laboratory's films no better than assuming none. In–Zn and In–Ga–Zn oxides read 0.45 to 0.75, and no oxide of Hf or Zr could be checked. Other temperatures are nearly unchecked, and the cold values can be much lower still, as Si₃N₄'s was at 100 K.", "at_300_k_w_per_m_k": 0.89, "along_x_y_and_z_at_300_k_w_per_m_k": [0.873, 0.912, 0.886], "by_temperature_w_per_m_k": {"100 K": 0.405, "150 K": 0.579, "200 K": 0.715, "250 K": 0.817, "300 K": 0.89, "400 K": 0.984, "500 K": 1.04, "600 K": 1.07}}, "dielectric_response": {"method": "Perturbation theory in r²SCAN+rVV10 by our DFT code, on a shifted 2×2×2 mesh, with the ions' part from the harmonic modes at Γ. One soft mode can dominate that part in a cell.", "known_error": "These weren't themselves checked against measurements. In 356 oxide cells both constants were a median 2% above those of a method in VASP, whose static constant erred by about 25% against measured oxides. That one was 1.6 to 1.8 times too high for five of nine films with much La or Zr, and only 0.4 to 0.6 of the four highest measured constants, those of Nb₂O₅, SrTa₂O₆, LaLuO₃ and a bismuth borate.", "electronic_dielectric_constant": 4.15, "static_dielectric_constant": 18.4, "mean_born_charges_e": {"Al": 3.03, "Hf": 4.95, "O": -2.4}}, "run_times": ["r²SCAN+rVV10 relaxation, perturbation theory with a field and Allen–Feldman sums in our DFT code (104 atoms): 807 s on 16 vCPUs (AMD EPYC)."]}